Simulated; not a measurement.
{"formula": "CuTe", "space_group": "Pmmn", "property": "Bader charges", "method": {"name": "r²SCAN+rVV10, with Bader's analysis of the density", "program": "our DFT code", "known_error": "In our tests on over 100 crystals, our DFT code's and VASP's mean charges of an element differed by 0.01 e in the median, and by about 0.3 e at most, in perchlorates, where our DFT code's match a calculation with all the electrons."}, "notes": ["A Bader charge is not an oxidation state: in a salt it's usually smaller, and in an alloy it also counts how the atoms share the space.", "Our own script averages the atoms' charges, and gives any maximum of the density on a bond between two like atoms of a non-metal or metalloid to those atoms.", "Electrons between the atoms, as in an electride, count as an atom's unless the density has a maximum there.", "The values leave out spin–orbit coupling."], "values": {"mean_charges_e": {"Cu": 0.16, "Te": -0.16}, "mean_basin_volumes_Å3": {"Cu": 13.0, "Te": 32.4}}, "structure": {"origin_choice": 2, "cell": {"a": 3.239, "b": 3.969, "c": 7.063}, "sites": [["Cu", "2a", 0.25, 0.25, 0.0349], ["Te", "2b", 0.25, 0.75, 0.2694]], "relaxed_in": "r²SCAN+rVV10", "starting_structure": "a measured one from the Crystallography Open Database"}, "ground_state": {"method": "r²SCAN+rVV10", "program": "our DFT code", "energy_above_hull_meV_per_atom": 0, "magnetic_order": "none"}, "run_times": {"this_property": ["Our DFT code, r²SCAN+rVV10 single point with Bader charges (4 atoms, 2,310 k-points): 9 s on 16 vCPUs (AMD EPYC)."]}}